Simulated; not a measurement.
{"formula": "Mg6CdZnO8", "space_group": "P4/mmm", "property": "spin–orbit splittings at the band edges", "method": {"name": "r²SCAN with spin–orbit coupling", "program": "dft", "known_error": "In our tests on 11 semiconductors with no atom heavier than tellurium, r²SCAN's split-off energies were typically 5% under the measured ones (in Carrier and Wei, arXiv:cond-mat/0403409), while its gaps are usually too narrow, and its spin splittings have had only one test against measurement (Sakano et al., arXiv:1205.3005)."}, "notes": ["The bands, and so the gap, were made self-consistent with spin–orbit coupling, with no atom moved.", "The crystal has an inversion, which with time reversal keeps every level twofold, so no band's spins are split.", "The remaining notes are on the crystal's structure and ground state.", "The gap of an oxide of Zn, Cd, In or tetravalent Sn in r²SCAN is often half the real one."], "values": {"r²SCAN_gap_without_the_coupling_eV": 2.07, "r²SCAN_gap_with_the_coupling_eV": 2.07, "valence_top_at": "M", "conduction_bottom_at": "Γ", "valence_spin_splitting_meV": 0, "valence_spin_splitting_coefficient_α_eV_Å": 0, "conduction_spin_splitting_meV": 0, "conduction_spin_splitting_coefficient_α_eV_Å": 0}, "structure": {"cell": {"a": 4.32, "c": 8.57}, "sites": [["Mg", "1a", 0, 0, 0], ["Mg", "1b", 0, 0, 0.5], ["Mg", "4i", 0, 0.5, 0.2565], ["Cd", "1c", 0.5, 0.5, 0], ["Zn", "1d", 0.5, 0.5, 0.5], ["O", "2e", 0, 0.5, 0.5], ["O", "2f", 0, 0.5, 0], ["O", "2g", 0, 0, 0.25], ["O", "2h", 0.5, 0.5, 0.2651]], "relaxed_in": "r²SCAN", "starting_structure": "a calculated one from the Materials Project"}, "ground_state": {"method": "r²SCAN", "program": "dft", "energy_above_hull_meV_per_atom": 79, "magnetic_order": "none"}, "notes_on_the_results": {"notes": ["Without the coupling, neither edge is a threefold level that lies clear of the other bands, so no split-off energy is given."]}, "run_times": {"this_property": ["r²SCAN+SOC single point with band energies (16 atoms, 64 k-points, with a search for the band edges over many further k-points): 9 s on 16 vCPUs (AMD EPYC)."]}}